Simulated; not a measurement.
{"formula": "Nb5Mo4Cu", "space_group": "P4/mmm", "property": "optical response and colour of a metal", "method": {"name": "r²SCAN", "program": "dft", "known_error": "In our tests on 21 metals, its reflectance near 633 nm missed the measured one by 4 percentage points in the median, but by 19 to 28 in copper, TiN and AuAl₂, and in an earlier test by 38 in VN."}, "notes": ["The spectrum is that of independent particles, without local fields or spin–orbit coupling. The free electrons' damping isn't calculated, but taken as 0.1 eV. The transitions between bands are smeared by 0.1 eV, and their lifetimes, which would smooth peaks and dips, are left out.", "A reflectance is a flat surface's at normal incidence, and the colour is that of its mirror reflection in daylight. They and ε are means over polarisations. The film is free-standing and has that mean ε, and the sunlight is AM1.5G. The sphere is far smaller than the wavelength, and a value for a range is a mean over photon energy.", "The lowest plasmon is taken as the first energy at which ε₁ rises through zero with an ε₂ under 2, or under 5 if that zero is sharp. The strongest peak of energy loss can lie far higher. Over 8 eV ε₁ often grazes zero, so the plasmon can be many eV wide, and another zero could have counted. Its energy hasn't been tested against measurement."], "structure": {"cell": {"a": 3.235, "c": 15.624}, "sites": [["Nb", "1a", 0, 0, 0], ["Nb", "2g", 0, 0, 0.2054], ["Nb", "2g", 0, 0, 0.4055], ["Mo", "2h", 0.5, 0.5, 0.1023], ["Mo", "2h", 0.5, 0.5, 0.3084], ["Cu", "1d", 0.5, 0.5, 0.5]], "relaxed_in": "r²SCAN", "starting_structure": "a calculated one from the Alexandria database"}, "values": {"unscreened_plasma_energy_of_free_electrons_eV": 5.23, "least_unscreened_plasma_energy_over_polarisations_eV": 4.0, "polarisation_of_plasmon_and_onset": "across c", "lowest_plasmon_eV": 11.24, "interband_onset_eV": null, "reflectance_percent": {"450 nm": 56, "550 nm": 58, "633 nm": 62, "650 nm": 63}, "permittivity_at_633_nm": {"ε1": -5.4, "ε2": 27}, "interband_ε2": {"0.5 eV": 130, "0.75 eV": 71, "1 eV": 52, "1.25 eV": 42, "1.5 eV": 32, "2 eV": 26, "3 eV": 20, "5 eV": 19}, "plasmonic_quality_−ε1/ε2_at_633_nm": 0.2, "colour_CIELAB": {"L*": 81, "a*": 2, "b*": 2, "C*": 3}, "sunlight_absorbed_by_an_opaque_piece_percent": 34, "daylight_through_a_10_nm_film_percent": 17, "width_of_hyperbolic_range_eV": 0.0, "absorption_of_a_small_sphere_in_water_um2_per_um3": {"400 to 700 nm": 11, "700 to 1350 nm": 3.6}, "mean_interband_ε2_from_800_to_2500_nm": 58}, "ground_state": {"method": "r²SCAN", "program": "dft", "energy_above_hull_meV_per_atom": 50, "magnetic_order": "none"}, "notes_on_the_results": {"notes": ["The free electrons' plasma energy is 5.23 eV (5.7 across c and 4.0 along c). The plasmon is given for light polarised across c, where the crystal conducts best. That polarisation's ε₁ first rises through zero at 3.32 eV, but with an ε₂ of 20 that is too damped to count as a plasmon. The lowest zero that is sharp, or has little loss, is the plasmon at 11.24 eV.", "For light polarised across c, the ε₂ of the transitions between bands is already over 1 at 0.3 eV, the lowest energy that is looked at, so no onset is given. A clear window, in which it stays under 1 just above the plasmon, is looked for only where the plasmon lies under 5 eV.", "The absorption of a small sphere of it in water has no strong, clear peak between 0.5 and 5 eV, but rises to 27 μm² per μm³ by 5 eV. The sphere's plasmon needs ε₁ near −3.5 and a small ε₂.", "From 2.44 eV to 2.79 eV, ε₁ is negative for one polarisation and positive for another, and that is the widest of several such stretches. But to count as hyperbolic it has to be larger in size than ε₂ in both, and no such range is 0.05 eV wide. Within that stretch it comes nearest at 2.68 eV, where ε is −1.7 + 22i across c and 1.3 + 24i along c."]}, "run_times": {"this_property": ["r²SCAN single point with independent-particle optics (10 atoms, 507 k-points, 167 bands, k·p interpolation between the k-points): 3.1 min on 4 vCPUs (AMD EPYC)."]}}